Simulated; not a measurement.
{"material": "amorphous SiO₂/largely crystalline HfO₂ with an oxide layer of 75% Lu and 25% Sn", "family": "dipole layers between amorphous silica and largely crystalline hafnia", "design": {"dopant": "Sn", "codopant": "Lu", "share": 75}, "added_cations_1e14_per_cm2": {"Lu": 5.44, "Sn": 1.81}, "method": "Learned potentials made this structure. NEP89 quenched the two films, and PET-MAD relaxed them, and then, with every mass set to 25 u, melted the middle of the stack at 5000 K, held it at 3200 K for 4.5 ps, cooled it to 1400 K in 9 ps and then to 100 K, and relaxed it. r²SCAN at 500 eV (PAW, Γ point, dipole correction) then relaxed it for up to 12 steps, towards 0.12 eV/Å. Atoms tagged 0 stayed where the potentials put them, and those tagged 2 moved as one body. The undoped stacks' and crystalline oxides' values were calculated beforehand in the DFT code, with the same PAW files. A threshold shift is the vacuum step of a blank, which is the same stack with a layer of HfO₂, less this stack's.", "check_against_measurements": "This method missed its check: for six elements, differences between mean shifts were 0.32 V off, where 0.25 was allowed and predicting no change gives 0.44. That supports a large change's direction, and not its size. The other quantities are unchecked. No measured shift was compared for Lu. No measured shift was compared for Sn.", "limits": "There is no silicon channel, gate metal or fixed charge, and the layer was put at the interface by hand. The potentials have no explicit long-range electrostatics. PET-MAD's energies favour large dipoles more than r²SCAN's do, so it probably exaggerates differences between layers. The slab's free faces can set its gap. The melt's height is fixed by an assumed volume for each oxide, which the added thickness mostly repeats.", "note": "This is one small glass. Its step scatters from glass to glass by 0.6 to 1.2 V, depending on the layer, so only the mean of many is a prediction. A state's shares are as the DFT code divides it among the atoms, and another division would give other shares.", "zero_of_the_shifts": "The blank only adds HfO₂ to HfO₂, which should shift nothing, yet its vacuum step lies 0.26 ± 0.05 V from that of the stack with no layer, for an unknown cause. So the zero of these shifts is unsure by about that much, and those from the blank were mostly more negative than the measured ones.", "threshold_shift_of_all_cells_V": {"mean": -0.332, "standard_error": 0.072, "cells": 120, "mean_from_the_stack_with_no_layer": -0.061}, "r2SCAN": {"vacuum_step_hafnia_less_silica_eV": -0.979, "slab_gap_eV": 3.189, "highest_filled_state_shares": {"Si": 0.01, "O": 0.92, "Hf": 0.03, "Lu": 0.04, "Sn": 0.0}, "lowest_empty_state_shares": {"Si": 0.06, "O": 0.6, "Hf": 0.01, "Lu": 0.05, "Sn": 0.28}, "threshold_shift_V": -0.5, "largest_force_left_eV_per_angstrom": 0.105, "dopants": {"Lu": {"effective_coordination_number": 4.41, "oxygen_bond_angstrom": 2.173, "share_of_its_oxygens_on_Si": 0.65, "share_of_its_oxygens_on_Hf": 0.35}, "Sn": {"effective_coordination_number": 4.34, "oxygen_bond_angstrom": 1.977, "share_of_its_oxygens_on_Si": 1.0, "share_of_its_oxygens_on_Hf": 0.0}}, "Si_O_Si_bridges": 38, "oxygens_on_one_Si": 20, "O_O_bonds": 0}, "structure_from_the_learned_potentials": {"cell_angstrom": [10.5, 10.5, 29.0], "elements": "Si O Si O O O O O O Si O O Si O O O Si O O O Si O O O Si O O O O O Si O Si Si Si Si Si Si O O O O O Si Si O O O Si O O Si O Si Si O O Si O Si O O O O Si O O O O O Si O O Hf O O O O O O O O Hf Hf O Hf O O Hf O O O O O O O O O Hf Hf Hf Hf Hf Hf Hf O Hf O O O O O Hf Hf Hf Hf O O O Hf O O O Hf O O O Hf O O O O O Hf Hf O O O O Hf O Hf O O O Lu Sn Lu O O O Lu O O O Lu O O Lu O Lu O O Sn O", "tags": "001010011000010001111111000001010000111000110110110101100110010001101110211221221112112121212112221212111221111211212211222211222212122112121221111111111111111111111", "positions_angstrom": [[4.132, 8.754, 5.868], [2.688, 8.373, 5.166], [9.278, 9.948, 12.992], [7.721, 10.191, 6.229], [9.005, 8.602, 12.118], [3.812, 10.216, 6.476], [1.936, 1.716, 5.986], [4.095, 2.609, 10.17], [5.424, 5.624, 13.6], [5.612, 3.394, 6.58], [0.353, 2.418, 8.076], [10.269, 0.332, 6.582], [8.254, 7.881, 8.403], [9.416, 2.955, 10.268], [8.756, 3.938, 7.838], [3.432, 5.638, 8.286], [9.342, 2.672, 8.67], [1.87, 1.194, 10.606], [10.107, 0.481, 11.998], [6.692, 2.227, 10.332], [2.519, 8.108, 11.555], [5.653, 4.501, 10.96], [1.756, 4.068, 14.688], [1.352, 6.027, 9.634], [0.407, 1.832, 6.538], [3.043, 1.366, 8.256], [9.001, 9.326, 8.386], [4.945, 4.82, 6.156], [0.233, 7.231, 5.487], [1.706, 1.24, 13.268], [9.237, 6.753, 5.926], [3.036, 7.918, 10.024], [8.638, 3.799, 6.211], [2.546, 6.866, 8.911], [3.883, 5.871, 6.731], [1.753, 7.31, 6.013], [0.883, 5.7, 11.126], [1.43, 5.588, 15.149], [4.121, 10.39, 10.157], [9.83, 2.774, 5.71], [2.514, 5.866, 5.836], [5.71, 3.415, 8.184], [1.07, 4.12, 11.601], [4.327, 0.038, 14.512], [7.04, 8.724, 6.01], [3.108, 9.482, 14.755], [9.914, 9.573, 14.415], [8.46, 1.379, 8.192], [5.566, 3.23, 9.843], [1.621, 9.405, 11.931], [4.424, 7.41, 6.756], [7.658, 8.464, 11.224], [5.634, 8.903, 5.206], [5.359, 4.347, 12.592], [9.908, 3.927, 11.526], [9.16, 6.843, 7.549], [8.917, 5.226, 5.498], [3.314, 1.251, 9.822], [7.935, 7.509, 9.937], [3.354, 1.25, 6.687], [6.888, 8.104, 7.532], [9.748, 5.548, 11.195], [7.098, 3.296, 5.914], [4.581, 2.198, 6.176], [8.854, 0.055, 7.342], [8.314, 10.347, 18.038], [3.879, 8.227, 12.398], [1.863, 7.658, 7.633], [6.344, 3.209, 13.309], [6.369, 8.035, 12.143], [1.244, 0.51, 11.91], [8.114, 7.74, 5.263], [9.274, 1.53, 23.78], [6.992, 1.527, 18.309], [8.195, 5.038, 20.18], [6.465, 1.527, 23.83], [9.275, 5.032, 23.777], [8.185, 8.545, 20.081], [1.535, 3.279, 22.018], [4.03, 8.528, 23.781], [5.466, 8.494, 19.885], [0.526, 3.139, 18.237], [1.734, 8.691, 18.332], [0.069, 10.277, 23.406], [8.499, 6.64, 18.193], [4.387, 3.308, 19.652], [4.025, 1.535, 23.776], [5.481, 5.003, 19.817], [7.902, 1.529, 22.307], [5.751, 3.401, 17.76], [4.066, 6.778, 21.821], [2.777, 6.779, 18.262], [9.281, 8.53, 23.78], [7.156, 1.612, 16.202], [5.815, 6.785, 18.086], [4.022, 5.032, 23.781], [6.464, 5.028, 23.831], [4.06, 3.286, 21.821], [7.003, 5.028, 18.359], [5.319, 6.779, 23.407], [6.965, 8.503, 18.346], [2.654, 5.03, 22.305], [9.591, 3.257, 19.715], [9.556, 6.776, 19.842], [4.312, 6.786, 19.649], [6.785, 3.279, 22.017], [0.072, 6.779, 23.402], [2.98, 1.535, 20.206], [3.019, 3.22, 18.16], [0.224, 1.512, 20.115], [0.531, 10.443, 18.194], [9.311, 3.278, 21.823], [1.776, 4.847, 18.39], [1.686, 1.525, 18.674], [7.902, 5.029, 22.306], [4.408, 10.239, 19.659], [9.314, 10.277, 21.823], [1.216, 5.03, 23.828], [0.246, 5.174, 19.674], [9.569, 10.308, 19.643], [1.215, 1.528, 23.834], [6.471, 8.53, 23.832], [6.788, 10.278, 22.014], [5.314, 3.279, 23.404], [0.163, 6.438, 14.524], [7.918, 0.252, 13.393], [6.79, 6.78, 22.02], [5.322, 10.277, 23.405], [1.538, 10.279, 22.018], [4.065, 10.276, 21.824], [0.667, 8.133, 16.733], [9.315, 6.78, 21.82], [2.701, 6.638, 14.924], [2.657, 8.53, 22.307], [2.651, 1.53, 22.307], [5.48, 1.583, 19.728], [2.964, 4.978, 20.15], [1.541, 6.781, 22.012], [0.884, 5.425, 16.685], [0.065, 3.278, 23.407], [5.597, 9.592, 14.958], [7.907, 8.529, 22.308], [1.222, 8.528, 23.83], [2.957, 8.572, 20.142], [4.642, 0.443, 12.934], [7.699, 1.983, 12.086], [5.262, 9.674, 11.569], [6.412, 3.434, 15.567], [4.029, 1.595, 15.092], [1.63, 6.833, 12.041], [0.23, 8.402, 19.665], [4.613, 7.446, 14.256], [8.197, 1.464, 20.105], [7.705, 8.235, 16.343], [8.221, 3.26, 18.298], [1.221, 8.448, 14.798], [3.831, 3.783, 12.662], [5.837, 10.194, 18.068], [9.106, 6.622, 16.143], [7.112, 9.971, 10.788], [7.644, 10.166, 15.517], [9.149, 3.329, 12.763], [3.022, 10.328, 18.174], [2.843, 2.689, 13.865], [7.542, 5.055, 16.258]]}, "structure_after_r2SCAN": {"cell_angstrom": [10.5, 10.5, 29.0], "elements": "Si O Si O O O O O O Si O O Si O O O Si O O O Si O O O Si O O O O O Si O Si Si Si Si Si Si O O O O O Si Si O O O Si O O Si O Si Si O O Si O Si O O O O Si O O O O O Si O O Hf O O O O O O O O Hf Hf O Hf O O Hf O O O O O O O O O Hf Hf Hf Hf Hf Hf Hf O Hf O O O O O Hf Hf Hf Hf O O O Hf O O O Hf O O O Hf O O O O O Hf Hf O O O O Hf O Hf O O O Lu Sn Lu O O O Lu O O O Lu O O Lu O Lu O O Sn O", "tags": "001010011000010001111111000001010000111000110110110101100110010001101110211221221112112121212112221212111221111211212211222211222212122112121221111111111111111111111", "positions_angstrom": [[4.132, 8.754, 5.868], [2.688, 8.373, 5.166], [9.549, 9.811, 12.895], [7.721, 10.191, 6.229], [9.24, 8.524, 11.946], [3.812, 10.216, 6.476], [1.936, 1.716, 5.986], [4.202, 2.594, 10.164], [5.832, 5.505, 13.486], [5.612, 3.394, 6.58], [0.353, 2.418, 8.076], [10.269, 0.332, 6.582], [8.254, 7.881, 8.403], [9.46, 2.971, 10.269], [8.756, 3.938, 7.838], [3.432, 5.638, 8.286], [9.342, 2.672, 8.67], [2.018, 1.176, 10.613], [10.334, 0.417, 11.954], [6.777, 2.097, 10.282], [2.704, 8.091, 11.494], [5.889, 4.419, 10.911], [2.273, 3.883, 14.778], [1.323, 6.099, 9.649], [0.407, 1.832, 6.538], [3.043, 1.366, 8.256], [9.001, 9.326, 8.386], [4.945, 4.82, 6.156], [0.233, 7.231, 5.487], [1.947, 1.199, 13.29], [9.237, 6.753, 5.926], [3.129, 7.933, 9.947], [8.638, 3.799, 6.211], [2.546, 6.866, 8.911], [3.883, 5.871, 6.731], [1.753, 7.31, 6.013], [0.964, 5.719, 11.161], [1.959, 5.446, 15.076], [4.27, 10.395, 10.106], [9.83, 2.774, 5.71], [2.514, 5.866, 5.836], [5.71, 3.415, 8.184], [1.21, 4.122, 11.522], [4.692, -0.102, 14.514], [7.04, 8.724, 6.01], [3.489, 9.338, 14.68], [10.232, 9.343, 14.264], [8.46, 1.379, 8.192], [5.689, 3.16, 9.824], [1.867, 9.391, 11.973], [4.424, 7.41, 6.756], [7.806, 8.398, 11.212], [5.634, 8.903, 5.206], [5.675, 4.207, 12.542], [10.055, 3.89, 11.55], [9.16, 6.843, 7.549], [8.917, 5.226, 5.498], [3.428, 1.247, 9.796], [7.948, 7.434, 9.916], [3.354, 1.25, 6.687], [6.888, 8.104, 7.532], [9.839, 5.531, 11.338], [7.098, 3.296, 5.914], [4.581, 2.198, 6.176], [8.854, 0.055, 7.342], [9.072, 10.103, 17.846], [4.116, 8.166, 12.252], [1.863, 7.658, 7.633], [6.648, 3.044, 13.215], [6.58, 8.047, 12.233], [1.466, 0.49, 11.936], [8.114, 7.74, 5.263], [10.119, 1.309, 23.556], [7.786, 1.309, 18.157], [9.011, 4.831, 19.968], [7.31, 1.307, 23.606], [10.12, 4.812, 23.554], [9.01, 8.319, 19.889], [2.38, 3.058, 21.795], [4.875, 8.308, 23.557], [6.263, 8.294, 19.692], [1.298, 2.934, 18.001], [2.511, 8.482, 18.057], [0.914, 10.056, 23.183], [9.214, 6.457, 18.009], [5.166, 3.089, 19.426], [4.87, 1.314, 23.552], [6.272, 4.779, 19.687], [8.747, 1.309, 22.083], [6.475, 3.205, 17.633], [4.911, 6.557, 21.597], [3.548, 6.566, 18.018], [10.126, 8.31, 23.557], [7.825, 1.454, 16.063], [6.55, 6.545, 17.94], [4.867, 4.812, 23.558], [7.309, 4.807, 23.608], [4.905, 3.065, 21.597], [7.75, 4.81, 18.24], [6.164, 6.558, 23.183], [7.725, 8.264, 18.201], [3.498, 4.81, 22.081], [10.398, 3.042, 19.492], [10.366, 6.562, 19.617], [5.075, 6.575, 19.439], [7.63, 3.059, 21.794], [0.917, 6.558, 23.179], [3.789, 1.32, 19.964], [3.787, 3.037, 17.931], [1.039, 1.305, 19.887], [1.313, 10.245, 17.975], [10.156, 3.057, 21.6], [2.533, 4.651, 18.182], [2.475, 1.321, 18.439], [8.747, 4.809, 22.083], [5.186, 10.028, 19.424], [10.159, 10.057, 21.599], [2.06, 4.809, 23.604], [1.046, 4.945, 19.504], [10.379, 10.083, 19.417], [2.06, 1.307, 23.61], [7.316, 8.31, 23.609], [7.633, 10.058, 21.791], [6.159, 3.059, 23.181], [0.667, 6.192, 14.384], [8.195, 0.096, 13.319], [7.635, 6.56, 21.796], [6.167, 10.057, 23.181], [2.383, 10.059, 21.795], [4.91, 10.055, 21.6], [1.339, 8.013, 16.518], [10.16, 6.56, 21.597], [3.194, 6.487, 14.723], [3.502, 8.31, 22.083], [3.496, 1.309, 22.084], [6.279, 1.358, 19.534], [3.758, 4.774, 19.916], [2.386, 6.56, 21.789], [1.452, 5.367, 16.63], [0.91, 3.057, 23.183], [5.983, 9.47, 14.878], [8.751, 8.309, 22.084], [2.066, 8.307, 23.606], [3.762, 8.358, 19.899], [4.91, 0.401, 12.937], [7.96, 1.813, 11.957], [5.422, 9.679, 11.504], [7.017, 3.242, 15.46], [4.39, 1.411, 15.15], [1.805, 6.841, 12.018], [1.043, 8.171, 19.417], [5.089, 7.372, 14.055], [9.025, 1.241, 19.891], [8.219, 7.988, 16.154], [8.979, 3.052, 18.114], [1.645, 8.283, 14.552], [4.149, 3.652, 12.656], [6.614, 9.974, 17.826], [9.619, 6.401, 15.932], [7.264, 9.899, 10.739], [8.055, 9.952, 15.439], [9.38, 3.175, 12.77], [3.811, 10.113, 17.93], [3.269, 2.493, 13.883], [8.169, 4.841, 16.108]]}, "run_times": ["melt and quench of 2 cells with the learned potential PET-MAD, 64 runs (165 atoms): 3,863 to 7,156 s each on 4 vCPUs (AMD EPYC).", "r²SCAN relaxation, 128 runs (165 atoms): 141 to 1,082 s each on 16 vCPUs (AMD EPYC, Intel Xeon).", "HSE06 single point, 4 runs (165 atoms): 471 to 678 s each on 16 vCPUs (AMD EPYC)."]}